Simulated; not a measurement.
{"property": "capture of carriers at a defect's level", "host": "4H-SiC", "formula": "SiC", "space_group": "P6_3mc", "defect": "Sc on a site of Si next to Ti on a site of Si", "symbol": "Sc_Si–Ti_Si", "level": "(0/-1)", "lies_on": "the quasi-cubic site of Si and the quasi-cubic site of Si", "series": ["Capture at the levels of Sc_Si–Ti_Si in 4H-SiC", "Capture at the (0/-1) level of Sc_Si in 4H-SiC, alone and with a neighbouring defect", "Capture at the (0/-1) level of Ti_Si in 4H-SiC, alone and with a neighbouring defect"], "method": "Every value is calculated by DFT, and not measured, in our plane-wave PAW DFT code. Each is under its method's name: the screened hybrid HSE06; DD-r²SCAN, which is r²SCAN with a share of 1/ε∞ = 0.151 of unscreened exact exchange; the middle-range hybrid HISS; or plain r²SCAN, whose gap is too narrow. The cell has 160 sites, on r²SCAN's lattice, with a shifted 2×2×2 k-mesh and smooth cutoffs centred on 390 eV (HSE06, DD-r²SCAN, HISS and r²SCAN). Each charge's start came from a search of many sites, shapes and spins in r²SCAN and HSE06, on an earlier build. HSE06 relaxed those starts. To find two states that a downhill path joins, one charge's structure is then given the other charge and relaxed. Each method relaxed both states at those spins, and followed each along the line through the minima, with closed shells kept unpolarised. Lower electronic states were searched for at both minima's structures, and not at the other points. The points take a looser SCF tolerance than the default, which moved a test's energy by under 0.2 meV. Where the carrier leaves its orbital on the defect, the difference of the two curves is extended as a straight line. Levels have Kumagai and Oba's correction (Phys. Rev. B 89, 195205), and count from that method's own band edges. The ions beyond the cell are added, as a second vibration that a point charge displaces, to the relaxation energies, Huang–Rhys factors, light, barriers and cross-sections. Cross-sections follow Alkauskas, Yan and Van de Walle (Phys. Rev. B 90, 075202), on each method's anharmonic curves. All take HSE06's electron–phonon coupling with the bands within 26 meV of the edge, uncorrected for the cell's charge, and a point charge's Sommerfeld factor at HSE06's harmonic mean mass. That analysis is by our own code. There is no spin–orbit coupling, dispersion term, vibrational entropy or narrowing of the gap by vibrations.", "lab_check": {"result": "This kind missed most of the marks that were set before it was compared with measurements. Only its levels passed. The figures are HSE06's, mostly for Si, Ge and GaN, and no gate oxide or silicon nitride was checked.", "levels": "Passed in HSE06 and DD-r²SCAN, and missed in the other two. 55 of 57 were found, and missed by 0.13 eV on average (10% of the gap), and by up to 0.67. DD-r²SCAN's missed by 0.13, HISS's by 0.18 and r²SCAN's by 0.28. Differences within a host missed by 0.14 eV, which is 90% of their mean size, though those over 0.2 eV had the right sign in 93% of pairs. The only three in oxides (Ga₂O₃ and ZnO) were all about 0.4 eV too shallow (34 to 71% of their depth). HSE06's gaps of GaN and AlN are 8% too narrow, and the other hybrids' 5 to 16% too wide. Oxides' gaps may be further off.", "relaxation_energies": "Missed. 20 were too large by 0.17 eV on average (53% of the measured mean), as an offset and not a factor, and the other hybrids' were larger still. In GaN about 0.07 eV of that comes from how the measured ones are defined. Changes within a host were good to 28%, and those over 0.1 eV had the right sign in 96% of pairs. Ten phonon energies were 37% too low, largely as they leave out the ions beyond the cell.", "light": "Missed. All 16 energies were too low, by 0.45 eV on average (17%; DD-r²SCAN's missed by 12% and HISS's by 11%) and by up to 1.3 in ZnO, though changes over 0.2 eV within a host all had the right sign. Ten widths in GaN were within 11% on average, but their order was unreliable.", "cross_sections": "Missed badly. 30 of 44 got a value. The 16 that release under three times their relaxation energy were off by a median factor of 10, and by up to 10⁵. The other 14 were off by a median factor of about 6,000, and by up to 10¹⁰ or more, nearly all too low, as were all 7 at attractive centres.", "barriers": "Missed. The cross-sections' own had a value for only 11, which missed by 0.02 eV on average, or as much as their size. Of the 16 classical barriers on the curves, 8 were under 0.1 eV, and the rest were 0.12 to 2.3 eV. So a high barrier or a small cross-section here doesn't show that the real capture is slow."}, "known_error": "A random sample, of 69 levels of 25 defects, was repeated in HSE06 in a cell about twice as large, at one k-point. In gaps over 2 eV the levels moved by 0.3% of the gap on average, the relaxation energies by 1.5% of their mean and the barriers by 5% of theirs. In narrower gaps those were 1.3%, 7% and 27%, the last mostly in a few cases. Cross-sections typically moved under twofold, but at worst by over 10⁵ (in Ge). By the later, fuller set of those repeats, about one in nine distances between the minima, and one in seven Huang–Rhys factors, moved by 10% or more. Searching 26 crossings in all coordinates changed their barriers by about 20% of their mean, and lowered 5 by over 0.1 eV. In a small cell, VASP's HSE06 repeated 172 sums of the two relaxation energies to 0.3% of their mean in the wider gaps, and to 0.5% in the narrower. In one more it ended in another electronic state, and was 55% higher. A barrier that rests on an extended curve is rough. Searching 61 defects again, with three times the random moves, found a lower state at 7 of their 183 stable charges (4%).", "definitions": "Q is the mass-weighted distance along the straight line from the higher charge's minimum (x = 0) to the lower's (x = 1). A charge's relaxation energy is its energy at the other's structure above its own minimum. Its phonon energy is from the cell's curvature along Q about that minimum, and its Huang–Rhys factor counts the phonons in its relaxation. A barrier on the curves is the least classical energy at which the two states meet, with the carrier at its band's edge. Tunnelling or a crossing off the line can make a real activation energy far lower, and a repulsive centre's field adds to it. Marcus's is (released − λ)²/4λ, for the mean relaxation energy λ, where the two are within twofold. A capture is inverted if it releases more than the final charge's relaxation energy. Light's energies are vertical ones, between the level and that band's edge. They're given where they lie in the gap and both charges keep the carrier on the defect, and don't show that it glows. A width is at half height, for a Gaussian. It takes one vibration along the line for all those in the cell, and so is narrower than they would give wherever soft and stiff ones both take part. A cross-section is for direct capture by many phonons alone, into one final structure, and is the coefficient over √(3kT/m), with the density-of-states mass. It leaves out capture through excited or hydrogen-like states, other vibrations, Auger capture and light, so a real one can be far larger. The carrier is taken to be in its band, though many oxides trap holes by themselves. A host's atom between the sites, with an empty site beside it, has sometimes just swung aside by about 1 Å, with its bonds whole. A small v is a vacancy.", "notes_with_values_in_HSE06_unless_they_name_another_method": ["Some of these results are doubtful; see the notes after them."], "band_gap_eV": {"HSE06": 3.14, "DD-r²SCAN": 3.5, "HISS": 3.68, "r²SCAN": 2.61}, "level_above_valence_band_eV": {"HSE06": 0.43, "DD-r²SCAN": 0.6, "HISS": 0.67, "r²SCAN": 0.18}, "distance_between_the_minima_u½Å": {"HSE06": 1.08, "DD-r²SCAN": 1.09, "HISS": 1.09, "r²SCAN": 0.94}, "longest_move_of_an_atom_Å": {"HSE06": 0.14, "DD-r²SCAN": 0.13, "HISS": 0.13, "r²SCAN": 0.11}, "part_of_each_relaxation_energy_from_ions_beyond_the_cell_eV": 0.09, "states": [{"charge": 0, "net_spin_μB": 1, "structure_in_HSE06": "One Sc lies on a 4-fold site of Si, with 4 C at 2.09 to 2.16 Å. One Ti lies on a 4-fold site of Si, with 4 C at 1.93 to 2.02 Å. Those two atoms are 3.18 Å apart.", "relaxation_energy_eV": {"HSE06": 0.33, "DD-r²SCAN": 0.37, "HISS": 0.48, "r²SCAN": 0.17}, "phonon_energy_meV": {"HSE06": 47, "DD-r²SCAN": 49, "HISS": 54, "r²SCAN": 35}, "Huang_Rhys_factor": {"HSE06": 5.9, "DD-r²SCAN": 6.5, "HISS": 8.1, "r²SCAN": 3.0}}, {"charge": -1, "net_spin_μB": 0, "structure_in_HSE06": "One Sc lies on a 4-fold site of Si, with 4 C at 2.10 to 2.14 Å. One Ti lies on a 4-fold site of Si, with 4 C at 1.91 to 2.03 Å. Those two atoms are 3.13 Å apart.", "relaxation_energy_eV": {"HSE06": 0.44, "DD-r²SCAN": 0.47, "HISS": 0.53, "r²SCAN": 0.32}, "phonon_energy_meV": {"HSE06": 51, "DD-r²SCAN": 52, "HISS": 56, "r²SCAN": 46}, "Huang_Rhys_factor": {"HSE06": 7.7, "DD-r²SCAN": 8.0, "HISS": 8.6, "r²SCAN": 5.6}}], "electron_capture": {"reaction": "Sc_Si–Ti_Si(0) + e⁻ → Sc_Si–Ti_Si(-1)", "centre": "neutral", "energy_released_eV": {"HSE06": 2.71, "DD-r²SCAN": 2.9, "HISS": 3.01, "r²SCAN": 2.42}, "barrier_on_the_curves_eV": {"HSE06": "over 2.5", "DD-r²SCAN": "over 2.5", "HISS": "over 2.5", "r²SCAN": "over 2.5"}, "Marcus's_barrier_eV": {"HSE06": "over 2.5", "DD-r²SCAN": "over 2.5", "HISS": "over 2.5", "r²SCAN": "over 2.5"}, "emitted_light_eV": {"HSE06": 2.26, "DD-r²SCAN": 2.43, "HISS": 2.48, "r²SCAN": 2.11}, "its_width_at_0_K_eV": {"HSE06": 0.41, "DD-r²SCAN": 0.41, "HISS": 0.44, "r²SCAN": 0.37}, "absorbed_light_that_frees_the_carrier_eV": {"HSE06": 3.04, "DD-r²SCAN": 3.27, "HISS": 3.49, "r²SCAN": 2.59}, "doubts_on_the_cross_section": "In HSE06 the capture releases over three times its relaxation energy, where one vibration gives far too little, and other routes usually take over.", "direct_multiphonon_cross_section_at_300_K_cm²": {"HSE06": "under 1e-24", "DD-r²SCAN": "under 1e-24", "HISS": "under 1e-24", "r²SCAN": "under 1e-24"}, "in_HSE06": {"coupling_eV_per_u½Å": 0.014, "coupling_taken_at": "Sc_Si–Ti_Si(0)", "Sommerfeld_factor_at_300_K": 1.0}}, "hole_capture": {"reaction": "Sc_Si–Ti_Si(-1) + h⁺ → Sc_Si–Ti_Si(0)", "centre": "attractive", "energy_released_eV": {"HSE06": 0.43, "DD-r²SCAN": 0.6, "HISS": 0.67, "r²SCAN": 0.18}, "barrier_rests_on_an_extended_curve_in": "HSE06, DD-r²SCAN and HISS", "barrier_on_the_curves_eV": {"HSE06": 0.0, "DD-r²SCAN": 0.03, "HISS": 0.02, "r²SCAN": 0.0}, "Marcus's_barrier_eV": {"HSE06": 0.0, "DD-r²SCAN": 0.02, "HISS": 0.01, "r²SCAN": 0.0}, "emitted_light_eV": {"HSE06": 0.1, "DD-r²SCAN": 0.23, "HISS": 0.19}, "absorbed_light_that_frees_the_carrier_eV": {"HSE06": 0.88, "DD-r²SCAN": 1.07, "HISS": 1.2, "r²SCAN": 0.5}, "doubts_on_the_cross_section": "A value over 2.6e-14 cm² passes what s-wave scattering allows at 300 K, so it only shows that the capture is very fast.", "direct_multiphonon_cross_section_at_300_K_cm²": {"HSE06": 2.1e-13, "DD-r²SCAN": 1.3e-13, "HISS": 1.4e-13, "r²SCAN": 2.3e-13}, "its_range_among_the_hybrids_in_decades": 0.2, "in_HSE06": {"coupling_eV_per_u½Å": 0.056, "coupling_taken_at": "Sc_Si–Ti_Si(0)", "Sommerfeld_factor_at_300_K": 13.0, "coefficient_at_300_K_cm³_per_s": 1.9e-06, "cross_section_cm²": {"150 K": 4.3e-13, "450 K": 1.4e-13}, "its_activation_energy_near_300_K_eV": -0.03}}, "agreement_between_methods": {"the_level_lies": {"in the gap's lower half": "HSE06, DD-r²SCAN, HISS and r²SCAN"}, "the_lower_barrier_on_the_curves_is": {"the hole's": "HSE06, DD-r²SCAN, HISS and r²SCAN"}, "the_electron's_capture_is": {"inverted": "HSE06, DD-r²SCAN, HISS and r²SCAN"}, "the_hole's_capture_is": {"inverted": "HSE06, DD-r²SCAN, HISS and r²SCAN"}, "range_of_λ_among_the_hybrids_as_percent_of_its_mean": 27}, "atoms_in_HSE06": {"orbital_that_takes_the_carrier": "By Löwdin's projections at x = 0.5 and one k-point, which can make like atoms differ, it has 45% on C7 (mostly p), 11% on Sc1 (mostly d), 6% on C10 (mostly p) and 6% on C11 (mostly p), and 6% on the half of the atoms that is furthest from the defect.", "bonds_and_near_distances_that_change_most_Å_from_0_to_-1": ["C7–Sc1 2.159 → 2.102", "C8–Sc1 2.985 → 3.036", "Si1–C7 1.882 → 1.832", "C7–Si2 1.870 → 1.826", "C7–Si3 1.867 → 1.827", "C9–Si2 1.874 → 1.900"], "columns": "atom | place at x = 0, in Å from the defect's middle | move to x = 1, in Å | moments at x = 0 and 1, in μB | Bader charges likewise", "nearest_atoms": ["Sc1 | 0.81 1.37 -0.04 | -0.05 -0.05 0.04 | 0.12 0.00 | 1.79 1.79", "Ti1 | -0.81 -1.37 0.04 | 0.00 -0.01 0.00 | 0.00 0.00 | 1.88 1.86", "C1 | 0.84 -0.63 -0.64 | -0.01 -0.05 -0.01 | 0.01 0.00 | -2.45 -2.45", "C2 | -0.79 -3.27 -0.58 | 0.00 -0.01 0.00 | 0.00 0.00 | -2.64 -2.65", "C3 | -2.45 -0.40 -0.60 | 0.00 0.01 -0.01 | 0.00 0.00 | -2.66 -2.67", "C4 | -0.79 -1.35 2.06 | 0.00 0.00 0.00 | 0.00 0.00 | -2.65 -2.66", "C5 | -0.98 2.30 -0.61 | -0.01 0.01 -0.01 | 0.02 0.00 | -2.74 -2.78", "C6 | 0.76 1.31 2.10 | 0.00 0.00 0.04 | 0.00 0.00 | -2.75 -2.78", "C7 | 2.61 2.38 -0.66 | -0.12 -0.06 0.04 | 0.45 0.00 | -2.35 -2.77", "C8 | 0.75 1.32 -3.02 | 0.00 0.00 -0.01 | 0.02 0.00 | -2.83 -2.85", "Si1 | 2.34 2.23 -2.51 | -0.01 0.00 0.07 | 0.04 0.00 | 2.85 2.86", "Si2 | 2.31 4.06 0.11 | 0.02 -0.06 -0.04 | 0.04 0.00 | 2.86 2.87", "Si3 | 3.92 1.28 0.11 | -0.05 0.05 -0.04 | 0.03 0.00 | 2.86 2.87", "C9 | 2.29 3.98 1.98 | 0.00 0.00 -0.01 | 0.00 0.00 | -2.86 -2.86", "C10 | 3.85 4.90 -0.55 | 0.00 0.01 0.01 | 0.06 0.00 | -2.81 -2.87", "C11 | 5.41 2.21 -0.55 | 0.01 -0.01 0.01 | 0.05 0.00 | -2.81 -2.86"]}, "curves_in_HSE06": {"columns": "x | Q in u½Å | the cell's energy in eV above its own minimum, of Sc_Si–Ti_Si(0) | of Sc_Si–Ti_Si(-1). Brackets mark a point that the curve leaves out, as one charge's electrons are changing their state there or before it, and a dash one that wasn't obtained.", "points": ["-2.84 | -3.07 | 2.586 | 4.719", "-2.07 | -2.24 | 1.394 | 3.140", "-1.36 | -1.47 | 0.603 | 1.912", "-0.69 | -0.74 | 0.151 | 0.995", "0.00 | 0.00 | 0.000 | 0.356", "0.25 | 0.27 | 0.019 | 0.201", "0.50 | 0.54 | 0.073 | 0.090", "0.75 | 0.81 | 0.156 | 0.023", "1.00 | 1.08 | (0.244) | 0.000", "1.62 | 1.76 | (0.436) | 0.141", "2.28 | 2.47 | – | 0.601", "2.96 | 3.20 | – | 1.399", "3.67 | 3.97 | – | 2.598"]}, "host_crystal": {"primitive_cell_Å": ["3.0779 0.0000 0.0000", "-1.5390 2.6655 0.0000", "0.0000 0.0000 10.0772"], "supercell_matrix": [[0, 4, 0], [2, -1, -1], [-5, -2, 0]], "nearest_image_Å": 12.3, "means_over_directions_in_r²SCAN": {"optical_permittivity": 6.64, "static_permittivity": 10.0, "mean_longitudinal_optical_phonon_meV": 121}, "masses_of_one_band_and_valley_in_HSE06": {"electron": {"density_of_states": 0.35, "harmonic_mean": 0.34}, "hole": {"density_of_states": 1.6, "harmonic_mean": 0.68}}}, "notes_on_the_results": {"notes_with_values_in_HSE06_unless_they_name_another_method": ["In HSE06 and DD-r²SCAN the carrier changes its orbital on the defect between the minima. The curves keep to one orbital, so barriers beyond that change are less sure."]}, "run_times": ["HSE06 relaxation and search for lower electronic states in our DFT code, 3 runs (160 atoms): 21 to 26 s each on one H100.", "HSE06 in our DFT code: both charges' relaxations, the points of both curves, and the searches for lower electronic states (160 atoms): 171 s on one H100.", "HSE06 relaxation of the perfect supercell, and band edges in the primitive cell, in our DFT code (160 atoms): 12 s on one H200.", "HSE06 electron–phonon couplings with the band edges in our DFT code (160 atoms): 106 s on one H100.", "DD-r²SCAN in our DFT code: both charges' relaxations, the points of both curves, and the searches for lower electronic states (160 atoms): 216 s on one H100.", "DD-r²SCAN relaxation of the perfect supercell, and band edges in the primitive cell, in our DFT code (160 atoms): 15 s on one H100.", "HISS in our DFT code: both charges' relaxations, the points of both curves, and the searches for lower electronic states (160 atoms): 281 s on one H100.", "HISS relaxation of the perfect supercell, and band edges in the primitive cell, in our DFT code (160 atoms): 33 s on one H200.", "r²SCAN in our DFT code: both charges' relaxations, the points of both curves, and the searches for lower electronic states (160 atoms): 950 s on 32 vCPUs (AMD EPYC 9755).", "r²SCAN relaxation of the perfect supercell, and band edges in the primitive cell, in our DFT code (160 atoms): 17 s on 32 vCPUs (AMD EPYC)."]}